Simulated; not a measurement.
{"material": "amorphous Sb₃₆Ga₂₂Te₄₂", "family": "selector and phase-change alloys", "design": {"base": "Te", "second": "Ga", "second_percent": 22, "third": "Sb", "third_percent": 36, "fourth": null, "fourth_percent": 0}, "nominal_atomic_percent": {"Ga": 22.0, "Sb": 36.0, "Te": 42.0}, "method": "One cell of this glass, which learned potentials quenched from the melt and DFT then relaxed. One cell's values scatter about the glass's. The melts were cooled under a load, which was chosen to bring six trial glasses near their measured densities. So fast a quench leaves more disorder than a real glass has, and the composition may really crystallise or unmix. The cells were relaxed in r²SCAN+rVV10 at one k-point, without spin, first by VASP and then more tightly by our DFT code, which moved this cell's atoms by up to 0.04 Å. The density, the neighbours, the spectrum and HSE06's levels are our DFT code's, of the cells as it left them. The moduli, the formation energy and any dielectric constant are VASP's, of the cells as VASP had left them. A cell counts as relaxed if no force is over 0.15 eV/Å. A learned potential proposes how the ions follow a strain or a field, and directions in which it slides are pinned. That can leave one cell's modulus a fifth too high. The moduli are Voigt's averages, an upper bound. Neighbours are counted within 0.4 Å of the sum of their covalent radii but not across four-membered rings, and their means are over the atoms. The mean bond length averages each kind of bond's median. The formation energy is from the elements' crystals and molecules, whose runs had their own cutoff and k-meshes, with no correction. The electrons' responses are plain r²SCAN's. The spectrum is our DFT code's, of independent electrons on a 2×2×2 mesh, with the empty bands raised by HSE06's shift. Tauc's line is fitted where α is 100,000 to 400,000 per cm. The index is at 1550 nm, from that spectrum alone. The index leaves out the defects' absorption, below the Tauc gap or under 0.25 eV in r²SCAN. From that cut up to the foot of the range of Tauc's fit, or to 0.2 eV above the cut if that is higher, ε₂ is capped by a curve of Tauc's form, (1 − cut/E)², which is scaled to meet the spectrum there, so that ε₂ falls to zero with no step. That shape is a choice. The cut, and the share of ε₂ that the cap keeps, are the whole glass's. A nearly gapless cell's index can be a fifth from the others'. In plain r²SCAN this cell's gap is 0.43 eV at Γ, but 0.25 eV on the spectrum's mesh, so a gap at Γ overstates its band gap.", "check_against_measurements": {"summary": "Against measurements on chalcogenide films and glasses, this method's mean error, and its root-mean-square error in a change, were: density 3% low and 4% (32 cases, and 1 with no value); Young's modulus 14% low and 20% (32 cases); index 7% high and 11% (18 cases); dielectric constant κ 4% high and 24% (8 cases, and 2 with no value); Tauc gap 22% low and 29% (27 cases). Over amorphous materials of all sorts, they were 1% high and 2% for 50 bond lengths, and 1% high and 13% for 53 coordination numbers. Between like materials the Tauc gap did no better than predicting no change. There were too few cases to judge dielectric constant κ. No formation energy or thermal conductivity was compared. The check didn't have the cap on the spectrum, or our DFT code's relaxation, spectra and levels, so the errors with those are untested.", "properties": {"density": {"bar": "met", "least_change_taken_as_resolved": "10%"}, "Young's modulus": {"bar": "missed, with an error in a change of 20%, against a bar of 13% and 44% for predicting no change", "least_change_taken_as_resolved": "22%"}, "refractive index": {"bar": "missed, with an error in a change of 11%, against a bar of 3.5% and 22% for predicting no change", "least_change_taken_as_resolved": "13%"}, "mean bond length": {"bar": "missed, with an error in a change of 2.7% among films, against a bar of 2% and 22% for predicting no change", "least_change_taken_as_resolved": "4%"}, "mean coordination number": {"bar": "missed, with an error in a change of 13% (15% among films), against a bar of 10% and 69% for predicting no change", "least_change_taken_as_resolved": "17%"}}, "failed": {"Tauc gap, between like materials": "an error in a change of 29%, against a bar of 9% and 24% for predicting no change"}}, "atoms_in_the_cell": {"Ga": 22, "Sb": 36, "Te": 42}, "density_g_per_cm3": 5.675, "youngs_modulus_gpa": null, "mean_coordination": 3.06, "mean_bond_length_angstrom": 2.76, "formation_energy_ev_per_atom": -0.097, "refractive_index": 4.538, "tauc_gap_ev": 0.593, "bulk_modulus_gpa": null, "shear_modulus_gpa": null, "hse06_gap_between_levels_at_gamma_ev": 0.694, "failures": ["It gave no response to a field. As VASP had left it, its gap in r²SCAN is under 0.25 eV on the spectrum's finer mesh, which is too narrow for a finite field, and its response is left out."], "structure_from_the_learned_potential": {"cubic_cell_side_angstrom": 14.793, "positions_angstrom": {"Ga": [[8.337, 14.013, 6.869], [13.116, 6.89, 3.071], [9.404, 3.314, 7.033], [6.727, 5.568, 13.303], [7.438, 13.483, 13.806], [1.904, 10.818, 11.615], [10.807, 0.345, 12.582], [8.968, 2.424, 14.524], [10.69, 7.839, 9.403], [0.85, 3.496, 3.367], [8.242, 10.405, 8.13], [14.143, 9.283, 9.528], [10.063, 7.166, 5.53], [1.701, 9.206, 2.306], [6.654, 4.675, 9.286], [6.086, 13.02, 9.579], [14.509, 1.472, 9.897], [1.442, 13.183, 11.525], [6.282, 5.43, 5.011], [2.478, 6.373, 5.451], [14.437, 0.984, 6.02], [0.338, 7.288, 13.314]], "Sb": [[3.534, 8.425, 9.484], [9.309, 10.085, 1.682], [3.135, 8.954, 5.59], [7.742, 13.828, 3.143], [4.952, 12.041, 5.754], [7.118, 11.096, 4.04], [9.403, 3.807, 3.479], [4.195, 8.433, 2.947], [9.891, 6.719, 0.438], [7.104, 9.752, 14.631], [3.754, 2.692, 1.271], [5.636, 14.042, 0.941], [3.936, 9.248, 12.253], [12.064, 5.562, 9.091], [12.669, 3.491, 13.495], [1.576, 2.24, 11.69], [2.144, 11.392, 0.86], [13.824, 11.652, 0.383], [11.592, 8.022, 13.287], [5.153, 11.232, 1.574], [5.67, 10.791, 8.208], [3.028, 4.635, 7.369], [9.246, 8.252, 11.62], [9.334, 12.867, 0.869], [1.307, 12.329, 5.532], [1.842, 13.428, 2.918], [11.157, 10.694, 14.261], [1.766, 6.076, 9.554], [10.254, 0.58, 3.696], [0.083, 1.643, 14.137], [13.959, 14.179, 1.968], [3.463, 0.09, 11.876], [9.313, 10.985, 10.59], [3.732, 4.355, 11.311], [14.104, 13.633, 13.131], [11.999, 12.977, 3.648]], "Te": [[11.21, 1.161, 0.335], [13.566, 1.956, 3.725], [12.068, 2.161, 11.054], [0.031, 5.612, 4.7], [13.377, 13.265, 6.148], [7.395, 2.803, 1.733], [11.806, 4.982, 1.754], [5.268, 3.347, 13.541], [5.441, 6.246, 7.361], [8.317, 14.318, 9.387], [11.851, 10.16, 8.705], [9.134, 3.932, 9.514], [1.34, 4.154, 0.836], [14.303, 7.106, 8.051], [5.138, 2.603, 9.591], [2.891, 0.239, 0.188], [0.061, 13.784, 9.317], [2.209, 0.443, 6.258], [7.289, 3.03, 5.473], [6.125, 6.626, 10.987], [8.19, 0.927, 12.497], [6.622, 11.787, 11.904], [14.377, 9.574, 12.154], [2.875, 7.071, 13.682], [4.146, 5.538, 3.419], [6.307, 7.118, 0.538], [3.055, 2.382, 4.34], [9.329, 11.69, 6.06], [1.625, 10.467, 8.836], [8.242, 6.608, 3.69], [14.056, 5.403, 11.824], [9.323, 4.748, 13.199], [11.795, 12.933, 11.668], [11.338, 4.941, 6.201], [5.991, 14.661, 5.861], [11.753, 8.723, 4.344], [8.666, 7.812, 7.643], [10.446, 0.872, 6.522], [14.384, 8.085, 1.071], [0.509, 9.562, 4.729], [14.146, 2.894, 7.752], [3.732, 13.959, 9.197]]}}, "structure_relaxed_by_dft": {"cubic_cell_side_angstrom": 14.887, "positions_angstrom": {"Ga": [[8.512, 14.15, 7.103], [13.246, 6.713, 3.002], [9.442, 3.371, 7.132], [6.723, 5.634, 13.441], [7.513, 13.78, 13.913], [1.791, 10.92, 11.547], [10.833, 0.475, 12.568], [9.065, 2.555, 14.59], [10.82, 7.921, 9.473], [0.925, 3.413, 3.332], [8.361, 10.45, 8.301], [14.273, 9.326, 9.497], [10.22, 7.192, 5.569], [1.636, 9.177, 2.284], [6.598, 4.724, 9.434], [6.179, 13.034, 9.765], [14.591, 1.486, 9.895], [1.324, 13.274, 11.639], [6.344, 5.396, 5.082], [2.5, 6.358, 5.425], [14.55, 1.031, 5.975], [0.401, 7.4, 13.39]], "Sb": [[3.514, 8.433, 9.351], [9.234, 10.4, 1.48], [3.069, 8.951, 5.635], [7.662, 14.18, 3.328], [5.067, 12.178, 5.959], [7.269, 11.405, 4.215], [9.501, 3.785, 3.554], [4.153, 8.441, 2.994], [9.965, 6.757, 0.545], [6.907, 9.756, 14.623], [3.879, 2.613, 1.271], [5.598, 14.112, 0.877], [3.895, 9.398, 12.079], [12.215, 5.63, 9.167], [12.823, 3.568, 13.515], [1.581, 2.161, 11.753], [2.135, 11.383, 0.86], [13.8, 11.629, 0.199], [11.597, 8.092, 13.447], [5.168, 11.317, 1.58], [5.775, 10.791, 8.369], [3.126, 4.645, 7.325], [9.333, 8.221, 11.672], [9.299, 13.22, 1.016], [1.134, 12.307, 5.505], [1.701, 13.422, 2.894], [11.046, 10.817, 14.168], [1.804, 6.044, 9.492], [10.312, 0.46, 3.864], [0.085, 1.697, 14.205], [13.907, 14.02, 1.909], [3.422, 14.864, 11.942], [9.401, 11.01, 10.787], [3.534, 4.403, 11.585], [14.096, 13.792, 13.167], [11.96, 12.94, 3.692]], "Te": [[11.298, 1.257, 0.186], [13.741, 1.891, 3.634], [12.188, 2.267, 11.058], [0.071, 5.52, 4.685], [13.392, 13.386, 6.135], [7.527, 2.889, 1.742], [11.848, 4.874, 1.706], [5.292, 3.385, 13.647], [5.522, 6.268, 7.413], [8.541, 14.169, 9.638], [11.988, 10.225, 8.717], [9.073, 3.958, 9.6], [1.565, 4.176, 0.857], [14.443, 7.099, 8.069], [4.97, 2.741, 9.793], [2.936, 0.197, 0.18], [0.225, 13.921, 9.276], [2.21, 0.397, 6.241], [7.362, 2.997, 5.547], [6.075, 6.657, 11.125], [8.197, 1.103, 12.553], [6.816, 11.92, 12.156], [14.419, 9.581, 12.131], [2.953, 7.464, 13.846], [4.231, 5.57, 3.441], [6.435, 7.094, 0.68], [3.118, 2.31, 4.354], [9.383, 11.794, 6.22], [1.622, 10.54, 8.771], [8.342, 6.541, 3.788], [14.336, 5.464, 11.925], [9.351, 4.908, 13.326], [11.871, 13.221, 11.575], [11.452, 4.977, 6.342], [6.102, 14.768, 6.29], [11.764, 8.607, 4.02], [8.83, 7.869, 7.684], [10.568, 0.947, 6.683], [14.441, 8.039, 1.042], [0.427, 9.575, 4.74], [14.386, 2.939, 7.754], [3.845, 14.006, 9.288]]}}, "structure_as_vasp_had_left_it": {"cubic_cell_side_angstrom": 14.897, "positions_angstrom": {"Ga": [[8.528, 14.145, 7.111], [13.255, 6.709, 2.999], [9.443, 3.37, 7.137], [6.734, 5.627, 13.453], [7.532, 13.797, 13.923], [1.8, 10.937, 11.55], [10.845, 0.479, 12.568], [9.073, 2.557, 14.595], [10.822, 7.916, 9.482], [0.929, 3.415, 3.34], [8.379, 10.454, 8.302], [14.274, 9.331, 9.51], [10.225, 7.19, 5.566], [1.631, 9.183, 2.282], [6.6, 4.717, 9.436], [6.193, 13.039, 9.781], [14.609, 1.496, 9.905], [1.339, 13.289, 11.652], [6.348, 5.396, 5.082], [2.506, 6.364, 5.429], [14.558, 1.027, 5.986], [0.406, 7.41, 13.385]], "Sb": [[3.515, 8.451, 9.319], [9.214, 10.404, 1.477], [3.069, 8.966, 5.632], [7.634, 14.207, 3.339], [5.055, 12.184, 5.983], [7.245, 11.417, 4.206], [9.513, 3.77, 3.562], [4.156, 8.454, 2.983], [9.968, 6.758, 0.559], [6.887, 9.758, 14.613], [3.895, 2.622, 1.279], [5.599, 14.118, 0.87], [3.914, 9.408, 12.06], [12.228, 5.626, 9.179], [12.828, 3.572, 13.532], [1.586, 2.178, 11.764], [2.116, 11.392, 0.848], [13.803, 11.64, 0.212], [11.61, 8.096, 13.464], [5.158, 11.32, 1.575], [5.787, 10.789, 8.389], [3.115, 4.638, 7.333], [9.337, 8.222, 11.688], [9.3, 13.234, 1.037], [1.124, 12.317, 5.513], [1.712, 13.433, 2.897], [11.042, 10.828, 14.178], [1.808, 6.056, 9.506], [10.301, 0.468, 3.872], [0.09, 1.699, 14.221], [13.922, 14.052, 1.914], [3.438, 14.89, 11.968], [9.435, 11.016, 10.791], [3.542, 4.428, 11.588], [14.11, 13.804, 13.182], [11.961, 12.955, 3.685]], "Te": [[11.309, 1.257, 0.182], [13.748, 1.895, 3.643], [12.199, 2.275, 11.061], [0.069, 5.526, 4.69], [13.385, 13.397, 6.144], [7.529, 2.895, 1.738], [11.86, 4.861, 1.706], [5.3, 3.377, 13.653], [5.521, 6.266, 7.416], [8.567, 14.162, 9.649], [11.986, 10.23, 8.723], [9.077, 3.952, 9.608], [1.571, 4.183, 0.862], [14.445, 7.106, 8.073], [4.964, 2.738, 9.791], [2.931, 0.202, 0.185], [0.234, 13.939, 9.28], [2.208, 0.38, 6.255], [7.365, 2.989, 5.547], [6.078, 6.651, 11.134], [8.204, 1.109, 12.549], [6.843, 11.923, 12.178], [14.429, 9.601, 12.146], [2.965, 7.471, 13.831], [4.231, 5.575, 3.441], [6.447, 7.087, 0.684], [3.123, 2.311, 4.364], [9.387, 11.792, 6.206], [1.61, 10.56, 8.773], [8.344, 6.544, 3.787], [14.336, 5.473, 11.924], [9.367, 4.914, 13.332], [11.892, 13.235, 11.571], [11.458, 4.973, 6.342], [6.11, 14.776, 6.324], [11.761, 8.605, 4.001], [8.832, 7.867, 7.685], [10.579, 0.947, 6.695], [14.455, 8.031, 1.034], [0.417, 9.578, 4.736], [14.411, 2.947, 7.758], [3.849, 13.999, 9.312]]}}, "notes_on_the_results": {"why_null": "Values of youngs_modulus_gpa, bulk_modulus_gpa and shear_modulus_gpa that aren't known to be sound are left out."}, "run_times": ["melt and quench on a learned NEP in LAMMPS, and an anneal on PET-MAD-S 1.6, 6 runs (100 atoms): 1,023 to 1,091 s each on 4 vCPUs (AMD EPYC).", "r²SCAN+rVV10 relaxation in our DFT code, 6 runs (100 atoms): 53 to 238 s each on 8 vCPUs (AMD EPYC, Intel Xeon).", "r²SCAN optical spectrum and HSE06 levels in our DFT code, 6 runs (100 atoms): 119 to 221 s each on 16 vCPUs (AMD EPYC, Intel Xeon)."]}